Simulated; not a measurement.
{"material": "amorphous Si₈₅Sc₁₀Y₅ oxide", "family": "silicate, aluminate and oxynitride glasses", "design": {"Al": 0, "Mg": 0, "Sr": 0, "La": 0, "Y": 5, "Sc": 10, "Ta": 0, "Ti": 0, "nitrogen": 0}, "nominal_atomic_percent": {"Si": 29.06, "Sc": 3.42, "Y": 1.71, "O": 65.81}, "method": "A learned potential (a NEP fitted to r²SCAN) cooled 16 melts of about 399 atoms from 4080 K at 7 K/ps in LAMMPS. Anions were kept from pairing in the melts, and any percentage of N in the name is of the anions. The densities and neighbours are the potential's, at 300 K, over the 16 that stayed amorphous. The mean coordination counts the anions around a cation, which lie within 2.75 Å of Sc, 2.1 Å of Si and 3 Å of Y. The neighbours are counted in the same way. The rest are means over small cells, which the potential quenched faster. r²SCAN in the DFT code relaxed the atoms without spin, in a cell whose volume the potential had set, and HSE06 was run on the result. A gap lies between a cell's highest filled and lowest empty levels at Γ, so tail and defect states count. The formation energy is from the elements' crystals and O₂ and N₂ molecules, with no correction. The quench is many orders of magnitude faster than any real melt's, and the glass has no hydrogen or pores, so a deposited film may be denser or lighter. This composition may crystallise or unmix when it is really melted.", "check_against_measurements": {"summary": "This method's density was compared with 56 measurements on bulk silicate, aluminate and oxynitride glasses, of which 23 were new after the potential's last refit. It was 4% low on average and 11% low at worst, in the only glass with Ta, and a change between two glasses was off by 3.7% (root mean square). Only one glass had Ti, and every one with nitrogen also had Mg, Sr, Sc, Y or La. The number density is the same quantity over the known mean mass, so it has the same errors. No deposited film was compared, and nor was any gap, formation energy or coordination number.", "properties": {"density": {"bar": "met", "least_change_taken_as_resolved": "8%"}, "number density": {"bar": "met", "least_change_taken_as_resolved": "8%"}}}, "density_g_per_cm3": {"mean": 2.388, "standard_error": 0.017}, "atoms_per_nm3": {"mean": 66.143, "standard_error": 0.436}, "mean_coordination": {"mean": 4.19, "standard_error": 0.007}, "formation_energy_ev_per_atom": {"mean": -3.008, "standard_error": 0.004}, "r2scan_gap_ev": {"mean": 4.723, "standard_error": 0.08}, "hse06_gap_ev": {"mean": 5.928, "standard_error": 0.095}, "each_glass_density_g_per_cm3": [2.366, 2.462, 2.406, 2.436, 2.263, 2.347, 2.484, 2.398, 2.267, 2.391, 2.386, 2.469, 2.434, 2.426, 2.315, 2.364], "neighbours": {"Sc": {"O": {"number": 4.931, "distance_angstrom": 2.116}}, "Si": {"O": {"number": 4.001, "distance_angstrom": 1.626}}, "Y": {"O": {"number": 5.945, "distance_angstrom": 2.366}}}, "small_cells": {"asked": 6, "relaxed": 6, "with_hse06": 6, "whose_relaxation_ended_early": 0, "with_crystalline_order": 0}, "run_times": ["a learned potential's quench at 7 K/ps in LAMMPS, 4 melts to a run, 4 runs (398 to 400 atoms): 4,187 to 4,237 s each on 4 vCPUs (AMD EPYC).", "a learned potential's quench of 6 small cells in LAMMPS (79 atoms): 218 s on 4 vCPUs (AMD EPYC).", "r²SCAN relaxation, 6 runs (79 atoms): 34 to 52 s each on 16 vCPUs (AMD EPYC, Intel Xeon).", "r²SCAN single point, 6 runs (79 atoms): 10 to 12 s each on 16 vCPUs (AMD EPYC).", "HSE06 single point, 6 runs (79 atoms): 21 to 22 s each on 16 vCPUs (AMD EPYC)."]}